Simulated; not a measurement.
{"formula": "Y6InAs2Se3", "space_group": "C2/m", "property": "orbital make-up of the electronic states", "method": {"name": "r²SCAN+rVV10, with Löwdin's projections of the states", "program": "our DFT code", "known_error": "In our tests on 61 crystals, our DFT code and VASP agreed within 0.05 eV on a centre and 1 point on a share nine times in ten, but another choice of orbitals often changes a share by 10 to 60% of itself, and typically moves a centre by 0.1 eV, or by 0.3 for an early metal's d and 0.7 for a metal's p."}, "notes": ["Our DFT code projects the states on free atoms' orbitals, made orthogonal by Löwdin's method, and our own script averages over energy, so counts and shares are approximate.", "A shell's centre is the mean energy of the middle 80% of its filled states, over all its element's atoms, and its marks are the means around their 10% and 90% points. Its count includes its share of the bonds, so a formally empty shell has one too.", "Energies are from the Fermi level, and states are counted down to −17 eV. A shell may have gaps between its marks, so its centre is a mean and needn't be a level. Weight in a distant band can pull a mark far out, and the centre too.", "Densities of states are of both spins, and are converged to about 5%, except beside narrow peaks and in dips. Those at the Fermi level are averaged over about 0.1 eV, so beside a steep edge they take in its tail.", "The rest of the states lies in shells that aren't named, such as most elements' outer s, or in no orbital, as between the atoms. Most metals' empty p shells aren't projected on, so their neighbours' counts and shares take in part of that weight.", "The d shell of Y is wide enough to take in part of the neighbours' states, so its weight in the filled states and at the Fermi level can be too high.", "These states are calculated without spin–orbit coupling, which would split In 5p and Se 4p."], "values": {"filled_shells": {"Y 4d": {"electrons_per_atom": 2.0, "centre_eV": null, "lower_mark_eV": null, "upper_mark_eV": -0.6}, "In 5s": {"electrons_per_atom": 1.2, "centre_eV": -5.59, "lower_mark_eV": -6.5, "upper_mark_eV": -4.2}, "In 5p": {"electrons_per_atom": 2.5, "centre_eV": -1.25, "lower_mark_eV": -4.2, "upper_mark_eV": -0.5}, "As 4s": {"electrons_per_atom": 1.5, "centre_eV": -11.31, "lower_mark_eV": -11.6, "upper_mark_eV": -10.8}, "As 4p": {"electrons_per_atom": 3.9, "centre_eV": -3.19, "lower_mark_eV": -4.5, "upper_mark_eV": -2.4}, "Se 4p": {"electrons_per_atom": 4.6, "centre_eV": -4.75, "lower_mark_eV": -5.7, "upper_mark_eV": -3.6}}, "states_at_the_fermi_level_per_eV_per_atom": 0.28, "mean_states_per_eV_per_atom_in_ranges_from_the_fermi_level": {"−1.5 to 0 eV": 0.36, "−0.3 to 0 eV": 0.25, "0 to 0.3 eV": 0.31, "0 to 1.5 eV": 0.46}, "shares_at_the_fermi_level_percent": {"Y 4d": 74, "In 5p": 11, "Se 4p": 5, "As 4p": 4, "the rest": 5}, "states_at_the_fermi_level_per_eV_per_atom_of_its_element": {"Y 4d": 0.42, "In 5s": 0.004, "In 5p": 0.37, "As 4s": 0.003, "As 4p": 0.065, "Se 4p": 0.06}}, "structure": {"cell": {"a": 18.084, "b": 4.069, "c": 8.381, "beta": 103.37}, "sites": [["Y", "4i", 0.168, 0, 0.0927], ["Y", "4i", 0.1705, 0, 0.576], ["Y", "4i", 0.4976, 0, 0.7408], ["In", "2a", 0, 0, 0], ["As", "4i", 0.3323, 0, 0.6642], ["Se", "2c", 0, 0, 0.5], ["Se", "4i", 0.3322, 0, 0.1692]], "relaxed_in": "r²SCAN+rVV10", "starting_structure": "a calculated one from the Alexandria database"}, "ground_state": {"method": "r²SCAN+rVV10", "program": "our DFT code", "energy_above_hull_meV_per_atom": 45, "magnetic_order": "none"}, "notes_on_the_results": {"notes": ["Part of Y 4d lies far down, among the s bands, which pull its lower mark down to −9.2 eV, and can pull its centre too, which comes out at −3.20 eV, so neither is given as a value.", "Within 1.5 eV of the Fermi level the density of states, per eV and atom and averaged over about 0.1 eV, is highest (0.74) at the upper end of that range. Within 1.5 eV of the Fermi level it is lowest (0.15) at the lower end of that range."]}, "run_times": {"this_property": ["Our DFT code, r²SCAN+rVV10 single point with density of states (12 atoms, 405 k-points, 2,312-point k-mesh for the density of states): 1.7 min on 16 vCPUs (AMD EPYC)."]}}